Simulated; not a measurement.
{"formula": "GeS2", "space_group": "I4_1/acd", "property": "point defect", "of": {"defect": "interstitial H"}, "method": {"name": "r²SCAN+rVV10 supercell at one k-point, searched from several starting structures in PBEsol, corrected for its size, and set against HSE06's band edges", "program": "VASP 6.6.1, with our DFT code for the band edges and the permittivity, and pydefect 0.10.1 for the correction", "known_error": "This sort of defect wasn't checked systematically, but donors' levels deeper than 0.1 eV were 0.4 eV from measured ones on average, and anion vacancies' 0.6 eV; formation energies were 0.5 eV off for Schottky and Frenkel pairs, nearly all in halides, and a like calculation of neutral oxygen vacancies was 0.8 eV off."}, "notes": ["Charges from +1 to −1 were calculated, in a supercell of 48 atoms whose images lie 11.0 Å apart. There, at one mean-value k-point, away from Γ, VASP relaxed twelve defect structures with PBEsol, and then, with r²SCAN+rVV10, the best at each charge that the defect held. A relaxation stops, often at its first step in the second functional, once it is predicted to gain under 4 meV more in the first or 8 meV in the second, and that gain is counted. One that runs out of steps may have up to 50 meV left. The size correction (after Kumagai and Oba) uses a static permittivity of 6.4 to 6.8 by axis.", "Only its likeliest places were calculated, so a lower one may have been missed. Only the nearest neighbours are listed, so longer bonds may be left out. HSE06 often makes so wide a gap too narrow, by a few tenths of an eV or, in the widest, by over 2 eV, so levels may lie further from one edge or both than is given, and one just inside the true gap may be missed. The edges' error also passes into the formation energies of charged states, and of those with a shallow or localised carrier.", "The remaining notes are on the crystal's structure and ground state.", "The gap in r²SCAN+rVV10 is typically 20 to 30% too narrow, by our tests."], "caution": "Some of these results are doubtful; see the notes after them.", "values": {"host_band_gap_eV": 3.36, "stable_charges": [1, -1], "transition_levels": [{"charges": "+1/-1", "above_valence_band_eV": 2.28, "below_conduction_band_eV": 1.08}], "formation_energy_with_fermi_level_at_valence_band_top_eV": {"+1": -0.44, "0": 1.94, "-1": 4.12}, "formation_energy_with_fermi_level_in_mid_gap_eV": 1.24, "growth_for_these_energies": {"favours_the_defect": "most", "chemical_potentials_from_elements_at_0_K_eV": {"H": -0.71}, "in_equilibrium_with": ["H₂ gas at 1000 K and 1 bar"]}, "capture_of_a_carrier": {"charge_before": -1, "captures": "hole", "zero_phonon_line_eV": 2.17, "relaxation_energy_eV": 0.84, "mean_phonon_energy_meV": null, "huang_rhys_factor": null, "classical_barrier_to_nonradiative_capture_eV": null, "emission_peak_if_radiative_eV": 1.33, "emission_width_at_300_K_eV": 0.52}}, "structure": {"origin_choice": 2, "cell": {"a": 11.046, "c": 18.837}, "sites": [["Ge", "32g", 0.0943, 0.1247, 0.3109], ["S", "16d", 0, 0.25, 0.0137], ["S", "16e", 0.2125, 0, 0.25], ["S", "32g", 0.0307, 0.0136, 0.8759]], "relaxed_in": "r²SCAN+rVV10", "starting_structure": "a calculated one from the Materials Project"}, "ground_state": {"method": "r²SCAN+rVV10", "program": "our DFT code", "energy_above_hull_meV_per_atom": 0, "magnetic_order": "none"}, "notes_on_the_results": {"notes": ["Aligned by the mean electrostatic potential, HSE06's valence-band top lies 0.47 eV below r²SCAN+rVV10's, and its conduction-band bottom 0.31 eV above r²SCAN+rVV10's, whose gap is 2.58 eV with the supercell's settings. Unless it is said below, a deep level stays put while those edges move, so its depth changes by that edge's shift.", "The level (+1/−1) takes more than one electron at once (negative U), and there the charge 0 lies 0.10 eV higher.", "At a charge of +1, it has 1 S at 1.39 Å. At a charge of −1, it has 1 S at 1.35 Å, and one S atom has moved 0.7 Å towards it.", "At a charge of −1 the defect can capture a hole from the valence-band top, which frees 2.17 eV. The atoms then rearrange, by 10.0 amu^½ Å in mass-weighted distance, and give 0.84 eV to phonons, so the emission peaks at 1.33 eV. Of that relaxation, 0.05 eV is the correction for the cell's size, mostly for the ions' polarisation beyond it. The motion and its forces are only those within the cell. An atom moves by 1.5 Å or more, so that distance is too long if a like site lies nearer. By the forces that set off that motion, the phonons' mean energy is 29 meV, and so the Huang–Rhys factor is 29. That makes the band 0.37 eV wide at half its height in the cold, and 0.52 eV at 300 K. The two states' parabolas cross 0.53 eV up, which is the classical barrier to capture without light. Any error in HSE06's gap passes into these energies. This capture is at the level (0/−1), 2.17 eV above the valence-band top and 1.18 eV below the conduction-band bottom. That isn't among the levels above, since the state at a charge of 0 misses being stable by 0.10 eV where it comes nearest. In that state, with one unpaired electron and 88% of the atoms' spin on one Ge and three S, it has 1 S at 1.36 Å. One pair of parabolas doesn't describe so long a move, so the phonons' energy, the Huang–Rhys factor and the barrier can't be trusted. In our tests in GaN, this method's emission peaks were 0.15 to 0.9 eV too low.", "H is bonded at −1 as it is at +1, so it isn't a hydride there, and the two electrons are on the host.", "H₂ is taken as no richer than at 1000 K and 1 bar, and all else is at 0 K. Steam and hydrogen's other gaseous compounds are counted only as solids at 0 K, so in a crystal that hydrogen reduces easily the true formation energy is higher. With the Fermi level less than 0.44 eV above the valence-band top its energy is below zero, so it would form until it had pushed the Fermi level back.", "Another form of this crystal is 2 meV per atom lower, so this one may be unstable to a distortion that this supercell can't hold."]}, "run_times": {"this_property": ["Our DFT code, r²SCAN single point (48 atoms, 2×2×2 k-mesh): 22 s on 4 vCPUs (AMD EPYC).", "Our DFT code, r²SCAN single point (48 atoms, 32 k-points): 20 s on 16 vCPUs (AMD EPYC).", "Our DFT code, r²SCAN single point with band energies, 4 runs (48 atoms): from 15 s (16 k-points, bands at 4 k-points) to 40 s (2×2×2 k-mesh, bands at 31 k-points) on 16 vCPUs (AMD EPYC), summing to 99 s.", "Our DFT code, HSE06 single point with band energies (48 atoms, 9 k-points, bands at 2 k-points): 3.8 min on 32 vCPUs (AMD EPYC).", "Our DFT code, r²SCAN DFPT Γ-point phonons, permittivity and Born charges with their ground state (48 atoms, 16 k-points, further k-points of its own for the field's response): 4.5 min on 16 vCPUs (AMD EPYC).", "pydefect, finite-size charge corrections, 13 runs: 2 to 3 s each on 4 vCPUs (Intel Xeon), summing to 29 s.", "Its runs, timed or not, include those on the perfect crystal, and any on an element, but not those behind its hull of competing phases."]}}